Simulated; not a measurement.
{"formula": "ScAg2Sn", "space_group": "P4/mmm", "property": "relaxed structure and formation energy", "method": {"name": "r²SCAN", "program": "dft", "known_error": "On alloys and other crystals with few anions or none in our tests, it missed measured formation enthalpies by 0.05 eV per atom and volumes by 1.5% on average. Its competing phases and elements may have used any of our builds. Put on one zero, their energies agreed within 0.13 meV per atom in nine of ten, but about one magnetic run in fifty ended in another state."}, "notes": ["A learned potential took the relaxation's first steps, and DFT finished it. No distortion of lower symmetry was looked for, except any that an order of spins or orbitals brings, so the crystal may be unstable against one.", "The values with spin–orbit coupling rest on a further run, with no atom moved. All the others leave it out.", "The hull is built from a list of measured and predicted phases of these elements, in the same method. Most of those were relaxed by a learned potential and then loosely by DFT, which in a few left the potential's cell as it was.", "In our tests the cohesive energies of 22 transition metals missed by 0.4 eV per atom on average, and a compound carries its elements' errors in proportion.", "The states at the Fermi level are averaged over about 0.1 eV.", "The formation energy is relative to hcp Sc (ferromagnetic in r²SCAN, unlike the real metal; the moments lower that metal by about 40 meV per Sc atom), fcc Ag and grey Sn.", "Our list of phases has no other structure of this formula, so none was compared.", "r²SCAN puts grey tin, the reference for Sn, about 0.1 eV per atom too far below white tin, the metal (against the real difference in Mehl et al., arXiv:2010.07168). So a metal's formation energy can be about 0.1 eV too high for each Sn atom, as our fit to measured intermetallics also finds, with a wide scatter. That changes its energy above the hull only where elemental Sn is a competing phase."], "values": {"formation_energy_eV_per_atom": -0.276, "energy_above_hull_meV_per_atom": 98, "cohesive_energy_eV_per_atom": 3.53, "band_gap_eV": 0.0, "states_at_fermi_level_per_eV_per_atom": 0.49, "unenhanced_sommerfeld_coefficient_mJ_per_K2_per_mol_of_atoms": 1.15, "density_g_per_cm3": 7.92, "volume_Å3_per_atom": 19.88, "magnetic_order": "none", "formation_energy_with_spin_orbit_eV_per_atom": -0.277, "band_gap_with_spin_orbit_eV": 0.0, "states_at_fermi_level_with_spin_orbit_per_eV_per_atom": 0.48, "dimensions_of_bonding": 3, "is_polar": false, "nearest_neighbours_Å": {"Ag–Ag": 3.0, "Sc–Sn": 3.0}, "neighbours": {"Sc": "4 Sn at 3.00 Å and 8 Ag at 3.06 Å [cuboctahedron]", "Ag": "4 Ag at 3.00 Å, 4 Sc at 3.06 Å and 4 Sn at 3.06 Å [cuboctahedron]", "Sn": "4 Sc at 3.00 Å and 8 Ag at 3.06 Å [cuboctahedron]"}, "lowest_mixture_of_other_formulas": [{"formula": "ScAgSn", "space_group": "P6_3mc", "share_of_atoms": 0.75, "formation_energy_eV_per_atom": -0.499, "structure_is_by_analogy": true}, {"formula": "Ag", "share_of_atoms": 0.25}], "energy_above_that_mixture_meV_per_atom": 98}, "structure": {"cell": {"a": 4.241, "c": 4.421}, "sites": [["Sc", "1a", 0, 0, 0], ["Ag", "2e", 0, 0.5, 0.5], ["Sn", "1c", 0.5, 0.5, 0]], "relaxed_in": "r²SCAN", "before_relaxation": {"source": "a calculated one from the Alexandria database", "space_group": "P4/mmm", "cell": {"a": 4.27, "c": 4.455}, "sites": [["Sc", "1a", 0, 0, 0], ["Ag", "2e", 0, 0.5, 0.5], ["Sn", "1c", 0.5, 0.5, 0]]}}, "notes_on_the_results": {"notes": ["The ScAgSn in the mixture lies 9 meV per atom below a measured form, which is in space group Ima2 (COD 4307155).", "No lower state came from starting with parallel or opposed spins."]}, "run_times": {"relaxation_and_ground_state": ["The learned potential PET-MAD, first guess at the structure, which DFT may not use (4 atoms): 11 s on 4 vCPUs (AMD EPYC).", "r²SCAN single point, 11 runs: from 7 s (4 atoms, 392 k-points, light settings) to 25 s (8 atoms, 216 k-points, spin-polarised, light settings) on 4 vCPUs (Intel Xeon), summing to 2.4 min.", "r²SCAN relaxation (4 atoms, 490 k-points, 5 steps): 18 s on 4 vCPUs (Intel Xeon).", "r²SCAN relaxation (4 atoms, 2,560 k-points, 5 steps): 14 s on 16 vCPUs (Intel Xeon).", "r²SCAN single point with band energies (4 atoms, 588 k-points, bands at 249 k-points): 16 s on 4 vCPUs (Intel Xeon).", "r²SCAN single point with density of states (4 atoms, 2,000 k-points): 23 s on 4 vCPUs (Intel Xeon).", "r²SCAN+SOC single point with density of states (4 atoms, 2,000 k-points): 22 s on 16 vCPUs (Intel Xeon).", "Together these used 24 vCPU-minutes."]}}